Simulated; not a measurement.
{"formula": "La4AsP3", "space_group": "Cmmm", "property": "surface energy and work function", "of": {"face": "(2 0 1)", "termination": "La4AsP3, with La4AsP3 at 3.04 Å beneath it as cut"}, "method": {"name": "r²SCAN+rVV10 on a slab", "program": "dft", "known_error": "In our r²SCAN tests, work functions were 0.2 eV too low on average and up to 0.7 (37 faces of 16 crystals), and five elements' mean surface energies within 21% of measurement; compounds' are untested."}, "notes": ["The surface stress is rough: in our test on one face of a metal, it went from 0.8 to 1.9 N/m with the mesh and the thickness.", "The cut breaks 8.1 La–P (3.02 to 3.04 Å) and 2.7 La–As (3.06 Å) bonds per nm², for the two new faces together.", "The slab is bare and stoichiometric. A learned potential (PET-OMat) chose its cut and starting positions, from which r²SCAN+rVV10 relaxed it. A reconstruction may have been missed, and no other thickness was tried."], "caution": "The crystal's structure or ground state is in some doubt; see the notes after the results.", "values": {"surface_energy_J_per_m2": 0.8, "work_function_eV": 3.81, "tensile_surface_stress_averaged_over_directions_N_per_m": 1.1, "outer_atoms_move_out_from_slab_middle_A": {"La": -0.08, "P": -0.07, "As": 0.02}}, "structure": {"cell": {"a": 8.602, "b": 12.162, "c": 4.3}, "sites": [["La", "4g", 0.2466, 0, 0], ["La", "4j", 0, 0.2483, 0.5], ["As", "2c", 0.5, 0, 0.5], ["P", "2d", 0, 0, 0.5], ["P", "4e", 0.25, 0.25, 0]], "relaxed_in": "r²SCAN+rVV10", "starting_structure": "a calculated one from the Alexandria database", "slab": {"atoms": 32, "thickness_A": 12.2, "surface_cell": {"a": 8.6, "b": 8.6, "gamma": 90.0}}}, "ground_state": {"method": "r²SCAN+rVV10", "program": "dft", "energy_above_hull_meV_per_atom": 3, "magnetic_order": "none"}, "notes_on_the_results": {"notes": ["The remaining notes are on the crystal's structure and ground state.", "The ground state's bands, in r²SCAN+rVV10, touch or overlap only slightly, and that functional can close a real gap."]}, "run_times": {"this_property": ["The learned potential PET-OMat, first guess at the structure, which DFT may not use (8 atoms): 6 s on 4 vCPUs (AMD EPYC).", "The learned potential PET-OMat, screening and relaxations of candidate slabs, 3 runs (at most 112 atoms): from 22 s (1 face) to 3.1 min (13 faces) on 16 vCPUs (AMD EPYC), summing to 4.5 min.", "r²SCAN+rVV10 relaxation in a fixed cell, 3 runs (cell with vacuum, 4 steps): from 32 s to 48 s (both of those: 32 atoms, 25 k-points) on 16 vCPUs (AMD EPYC), summing to 1.9 min.", "r²SCAN+rVV10 single point, 6 runs: from 14 s (8 atoms, 1,001 k-points) to 58 s (32 atoms, 56 k-points, cell with vacuum) on 16 vCPUs (AMD EPYC), summing to 3.7 min.", "r²SCAN+rVV10 single point with band energies (32 atoms, 56 k-points, bands at 16 k-points, cell with vacuum): 71 s on 16 vCPUs (AMD EPYC).", "Together these used 3.0 vCPU-hours.", "These runs were for 3 cuts of its faces together."]}}